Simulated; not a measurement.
{"formula": "HfAu4Ga", "space_group": "Cmmm", "property": "relaxed structure and formation energy", "method": {"name": "r²SCAN", "program": "our DFT code", "known_error": "On alloys and other crystals with few anions or none in our tests, it missed measured formation enthalpies by 0.05 eV per atom and volumes by 1.5% on average. Its competing phases and elements may have used any of our builds. Put on one zero, their energies agreed within 0.13 meV per atom in nine of ten, but about one magnetic run in fifty ended in another state."}, "notes": ["A learned potential took the relaxation's first steps, and DFT finished it. No distortion of lower symmetry was looked for, except any that an order of spins or orbitals brings, so the crystal may be unstable against one.", "The values with spin–orbit coupling rest on a further run, with no atom moved. All the others leave it out. In our tests on six compounds, our DFT code and VASP differed by 0.01 eV per atom on average in the coupling's effect on the formation energy.", "The hull is built from a list of measured and predicted phases of these elements, in the same method. Most of those were relaxed by a learned potential and then loosely by DFT, which in a few left the potential's cell as it was.", "In our tests the cohesive energies of 22 transition metals missed by 0.4 eV per atom on average, and a compound carries its elements' errors in proportion.", "The states at the Fermi level are averaged over about 0.1 eV.", "A label such as Au1 counts that element's sites, in the structure's order.", "The formation energy is relative to hcp Hf, fcc Au and α-Ga.", "Our list of phases has no other structure of this formula, so none was compared."], "structure": {"cell": {"a": 4.935, "b": 8.7, "c": 4.932}, "sites": [["Hf", "2a", 0, 0, 0], ["Au", "4i", 0, 0.3348, 0], ["Au", "4j", 0, 0.1634, 0.5], ["Ga", "2c", 0.5, 0, 0.5]], "relaxed_in": "r²SCAN", "before_relaxation": {"source": "a calculated one from the Alexandria database", "space_group": "C2/m", "cell": {"a": 8.812, "b": 4.983, "c": 4.964, "beta": 91.03}, "sites": [["Hf", "2a", 0, 0, 0], ["Au", "4i", 0.1626, 0, 0.5046], ["Au", "4i", 0.3347, 0, 0.0082], ["Ga", "2d", 0, 0.5, 0.5]]}}, "values": {"formation_energy_eV_per_atom": -0.37, "energy_above_hull_meV_per_atom": 40, "cohesive_energy_eV_per_atom": 4.19, "band_gap_eV": 0.0, "states_at_fermi_level_per_eV_per_atom": 0.22, "unenhanced_sommerfeld_coefficient_mJ_per_K2_per_mol_of_atoms": 0.52, "density_g_per_cm3": 16.25, "volume_Å3_per_atom": 17.65, "magnetic_order": "none", "formation_energy_with_spin_orbit_eV_per_atom": -0.392, "band_gap_with_spin_orbit_eV": 0.0, "states_at_fermi_level_with_spin_orbit_per_eV_per_atom": 0.21, "dimensions_of_bonding": 3, "is_polar": false, "nearest_neighbours_Å": {"Au–Au": 2.84, "Au–Ga": 2.85, "Hf–Au": 2.85}, "neighbours": {"Hf": "10 Au (4 at 2.85, 4 at 2.86 and 2 at 2.91 Å)", "Au1": "2 Ga at 2.85 Å, 3 Hf (2 at 2.86 and 1 at 2.91 Å) and 5 Au (2 at 2.87 and 3 at 2.88 Å)", "Au2": "5 Au (1 at 2.84, 2 at 2.88 and 2 at 2.89 Å), 2 Hf at 2.85 Å and 3 Ga (2 at 2.85 and 1 at 2.93 Å)", "Ga": "10 Au (8 at 2.85 and 2 at 2.93 Å)"}, "shortest_distances_of_other_pairs_Å": {"Hf–Ga": 3.49}, "lowest_mixture_of_other_formulas": [{"formula": "HfAu3", "space_group": "Pmmn", "share_of_atoms": 0.667, "formation_energy_eV_per_atom": -0.505, "structure_is_from": "the Materials Project"}, {"formula": "AuGa", "space_group": "Pnma", "share_of_atoms": 0.333, "formation_energy_eV_per_atom": -0.219, "structure_is_from": "the Materials Project"}], "energy_above_that_mixture_meV_per_atom": 40}, "notes_on_the_results": {"notes": ["The crystal's relaxation began in space group C2/m with 6 atoms in the primitive cell, and ended within 0.03 Å of the higher symmetry of space group Cmmm.", "No lower state came from starting with parallel spins."]}, "run_times": {"relaxation_and_ground_state": ["The learned potential PET-MAD, first guess at the structure, which DFT may not use (6 atoms): 14 s on 4 vCPUs (AMD EPYC).", "Our DFT code, r²SCAN single point, 4 runs (6 atoms): from 11 s (288 k-points, light settings) to 21 s (288 k-points, spin-polarised, light settings) on 4 vCPUs (AMD EPYC), summing to 62 s.", "Our DFT code, r²SCAN relaxation, 3 runs (6 atoms): from 13 s (384 k-points, 9 steps) to 30 s (800 k-points, 8 steps) on 16 vCPUs (AMD EPYC), summing to 60 s.", "Our DFT code, r²SCAN single point with band energies (6 atoms, 448 k-points, bands at 335 k-points): 9 s on 16 vCPUs (AMD EPYC).", "Our DFT code, r²SCAN single point with density of states (6 atoms, 216 k-points, 1,728-point k-mesh for the density of states): 23 s on 4 vCPUs (AMD EPYC).", "Our DFT code, r²SCAN+SOC single point with density of states (6 atoms, 216 k-points, 1,728-point k-mesh for the density of states): 21 s on 16 vCPUs (AMD EPYC).", "Together these used 31 vCPU-minutes."]}}